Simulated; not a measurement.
{"material": "amorphous Ge₁₅Se₇₇Te₈", "family": "selector and phase-change alloys", "design": {"base": "Se", "second": "Ge", "second_percent": 15, "third": "Te", "third_percent": 8, "fourth": null, "fourth_percent": 0}, "nominal_atomic_percent": {"Ge": 15.0, "Se": 77.0, "Te": 8.0}, "method": "One cell of this glass, which learned potentials quenched from the melt and DFT then relaxed. One cell's values scatter about the glass's. The melts were cooled under a load, which was chosen to bring six trial glasses near their measured densities. So fast a quench leaves more disorder than a real glass has, and the composition may really crystallise or unmix. VASP then calculated the cells in r²SCAN+rVV10 at one k-point, without spin. A cell counts as relaxed if no force is over 0.15 eV/Å. A learned potential proposes how the ions follow a strain or a field, and directions in which it slides are pinned. That can leave one cell's modulus a fifth too high. The moduli are Voigt's averages, an upper bound. Neighbours are counted within 0.4 Å of the sum of their covalent radii but not across four-membered rings, and their means are over the atoms. The mean bond length averages each kind of bond's median. The formation energy is from the elements' crystals and molecules, whose runs had their own cutoff and k-meshes, with no correction. The electrons' responses are plain r²SCAN's. The spectrum is of independent electrons on a finer mesh, with the empty bands raised by HSE06's shift. Tauc's line is fitted where α is 100,000 to 400,000 per cm. The index is at 1550 nm, from that spectrum alone. The index leaves out the defects' absorption, below the Tauc gap or under 0.25 eV in r²SCAN. A nearly gapless cell's index can be a fifth from the others'.", "check_against_measurements": {"summary": "Against measurements on chalcogenide films and glasses, this method's mean error, and its root-mean-square error in a change, were: density 3% low and 4% (32 cases, and 1 with no value); Young's modulus 14% low and 20% (32 cases); index 7% high and 11% (18 cases); dielectric constant κ 4% high and 24% (8 cases, and 2 with no value); Tauc gap 22% low and 29% (27 cases). Over amorphous materials of all sorts, they were 1% high and 2% for 50 bond lengths, and 1% high and 13% for 53 coordination numbers. Between like materials the Tauc gap did no better than predicting no change. There were too few cases to judge dielectric constant κ. No formation energy or thermal conductivity was compared.", "properties": {"density": {"bar": "met", "least_change_taken_as_resolved": "10%"}, "Young's modulus": {"bar": "missed, with an error in a change of 20%, against a bar of 13% and 44% for predicting no change", "least_change_taken_as_resolved": "22%"}, "refractive index": {"bar": "missed, with an error in a change of 11%, against a bar of 3.5% and 22% for predicting no change", "least_change_taken_as_resolved": "13%"}, "mean bond length": {"bar": "missed, with an error in a change of 2.7% among films, against a bar of 2% and 22% for predicting no change", "least_change_taken_as_resolved": "4%"}, "mean coordination number": {"bar": "missed, with an error in a change of 13% (15% among films), against a bar of 10% and 69% for predicting no change", "least_change_taken_as_resolved": "17%"}}, "failed": {"Tauc gap, between like materials": "an error in a change of 29%, against a bar of 9% and 24% for predicting no change"}}, "atoms_in_the_cell": {"Ge": 15, "Se": 77, "Te": 8}, "density_g_per_cm3": 4.366, "youngs_modulus_gpa": 13.468, "mean_coordination": 2.32, "mean_bond_length_angstrom": 2.408, "formation_energy_ev_per_atom": -0.035, "bulk_modulus_gpa": 11.355, "shear_modulus_gpa": 5.171, "failures": [], "structure_from_the_learned_potential": {"cubic_cell_side_angstrom": 14.726, "positions_angstrom": {"Ge": [[7.49, 13.604, 9.938], [3.29, 3.254, 7.848], [2.69, 8.373, 14.048], [13.621, 9.715, 5.509], [0.336, 10.649, 13.357], [8.54, 1.107, 2.219], [2.144, 6.504, 8.774], [12.421, 13.505, 10.041], [7.161, 12.44, 1.671], [3.182, 6.11, 1.252], [7.526, 6.446, 10.044], [10.847, 6.232, 8.797], [11.312, 2.05, 0.233], [6.192, 5.884, 3.673], [1.674, 9.884, 6.984]], "Se": [[10.511, 13.827, 11.382], [7.58, 1.809, 4.318], [6.727, 5.166, 11.901], [3.315, 8.443, 1.649], [8.069, 1.177, 9.85], [1.368, 2.172, 8.802], [12.024, 3.238, 12.963], [12.301, 11.303, 4.305], [3.922, 0.435, 6.369], [3.165, 8.602, 8.275], [0.334, 8.335, 13.906], [2.445, 14.54, 11.935], [3.639, 10.007, 12.576], [7.172, 14.631, 0.715], [4.922, 4.657, 2.067], [0.835, 2.973, 13.348], [5.98, 13.144, 11.716], [9.301, 12.062, 10.393], [6.596, 9.988, 8.831], [3.549, 6.21, 13.612], [3.116, 3.029, 14.206], [8.184, 1.729, 12.191], [12.878, 5.415, 9.747], [12.124, 7.57, 0.669], [5.528, 9.094, 5.218], [3.366, 1.073, 0.714], [14.626, 1.443, 0.1], [2.801, 12.12, 3.517], [13.092, 11.271, 10.623], [1.83, 12.954, 5.48], [8.822, 12.448, 6.639], [13.892, 7.51, 10.338], [7.532, 5.519, 7.909], [9.118, 11.102, 1.358], [14.2, 10.306, 7.747], [4.502, 13.646, 3.025], [14.427, 3.02, 5.276], [9.707, 7.192, 10.661], [10.508, 14.603, 2.74], [8.756, 3.958, 12.087], [4.694, 6.897, 5.271], [13.784, 0.622, 10.713], [9.261, 11.582, 13.822], [6.52, 12.799, 3.955], [13.415, 8.181, 2.551], [6.254, 9.419, 14.57], [9.738, 4.313, 7.929], [12.823, 11.379, 12.971], [4.029, 5.111, 9.111], [12.221, 13.215, 7.662], [7.506, 7.728, 2.881], [5.244, 1.927, 7.642], [6.842, 13.202, 7.65], [8.453, 6.777, 0.961], [2.053, 1.482, 2.683], [10.954, 8.27, 7.579], [13.699, 13.039, 3.557], [1.146, 6.477, 10.938], [0.8, 6.267, 6.842], [14.005, 4.443, 7.271], [10.981, 14.374, 0.447], [7.305, 9.19, 6.753], [10.598, 5.954, 1.427], [0.963, 5.164, 1.384], [11.984, 7.94, 5.454], [9.251, 2.99, 0.971], [5.893, 8.179, 10.228], [2.82, 4.015, 5.549], [12.165, 2.293, 5.396], [11.834, 2.48, 7.697], [11.818, 1.982, 11.026], [13.188, 2.571, 1.619], [10.297, 14.3, 6.881], [3.053, 11.824, 7.118], [5.317, 11.501, 0.445], [1.397, 11.877, 0.353], [1.123, 9.302, 4.723]], "Te": [[8.149, 4.295, 4.456], [7.648, 9.929, 12.548], [4.81, 0.664, 12.251], [1.618, 10.672, 11.115], [13.812, 12.897, 1.026], [14.358, 5.935, 3.385], [2.166, 14.545, 9.407], [3.99, 2.061, 4.315]]}}, "structure_relaxed_by_dft": {"cubic_cell_side_angstrom": 14.605, "positions_angstrom": {"Ge": [[7.317, 13.396, 9.984], [3.334, 3.311, 7.726], [2.603, 8.28, 13.922], [13.448, 9.649, 5.43], [0.309, 10.602, 13.226], [8.475, 1.062, 2.255], [2.206, 6.524, 8.682], [12.373, 13.463, 9.896], [7.144, 12.265, 1.659], [3.143, 6.026, 1.301], [7.452, 6.289, 10.074], [10.741, 6.065, 8.756], [11.184, 2.057, 0.224], [6.171, 5.826, 3.674], [1.637, 9.865, 6.878]], "Se": [[10.428, 13.92, 11.146], [7.516, 1.78, 4.357], [6.667, 5.155, 12.039], [3.284, 8.371, 1.653], [7.71, 1.123, 9.929], [1.385, 2.242, 8.639], [11.904, 3.303, 12.868], [12.118, 11.226, 4.231], [3.909, 0.457, 6.271], [3.176, 8.649, 8.195], [0.247, 8.307, 13.862], [2.31, 14.352, 11.755], [3.527, 9.883, 12.405], [7.11, 14.475, 0.716], [4.945, 4.593, 2.034], [0.831, 2.946, 13.199], [5.798, 12.776, 11.708], [9.253, 11.996, 10.415], [6.613, 9.826, 8.805], [3.43, 6.085, 13.522], [3.102, 2.951, 14.092], [8.02, 1.668, 12.265], [12.829, 5.304, 9.673], [11.915, 7.651, 0.713], [5.553, 9.033, 5.194], [3.277, 0.965, 0.658], [14.457, 1.408, 0.027], [2.815, 12.078, 3.415], [12.937, 11.198, 10.542], [1.858, 12.952, 5.369], [8.778, 12.386, 6.743], [13.801, 7.44, 10.122], [7.439, 5.227, 8.021], [9.095, 10.959, 1.287], [14.039, 10.269, 7.661], [4.569, 13.56, 2.989], [14.481, 3.1, 5.078], [9.636, 7.061, 10.633], [10.475, 14.436, 2.663], [8.665, 3.883, 12.104], [4.66, 6.844, 5.25], [13.688, 0.742, 10.61], [9.153, 11.494, 13.612], [6.542, 12.662, 3.975], [13.279, 8.127, 2.573], [6.193, 9.284, 14.445], [9.799, 4.069, 7.895], [12.678, 11.375, 12.896], [4.142, 5.175, 8.917], [12.152, 13.192, 7.504], [7.48, 7.675, 2.884], [5.265, 1.967, 7.478], [6.764, 13.158, 7.63], [8.342, 6.634, 0.949], [1.951, 1.44, 2.662], [10.857, 8.143, 7.584], [13.545, 12.964, 3.542], [1.175, 6.413, 10.812], [0.873, 6.339, 6.744], [14.002, 4.495, 7.169], [10.868, 14.257, 0.346], [7.326, 9.01, 6.74], [10.512, 5.893, 1.38], [0.938, 5.054, 1.465], [11.825, 7.874, 5.407], [9.113, 2.974, 0.996], [5.816, 8.05, 10.186], [2.872, 4.088, 5.432], [12.212, 2.357, 5.21], [11.923, 2.492, 7.547], [11.679, 2.049, 10.925], [13.087, 2.556, 1.604], [10.191, 14.323, 6.957], [3.06, 11.777, 6.997], [5.251, 11.354, 0.483], [1.473, 11.874, 0.26], [1.084, 9.326, 4.612]], "Te": [[8.125, 4.253, 4.481], [7.61, 9.746, 12.413], [4.684, 0.422, 12.295], [1.458, 10.472, 10.937], [13.771, 12.846, 1.02], [14.129, 5.799, 3.414], [2.151, 14.47, 9.222], [3.923, 2.061, 4.186]]}}, "run_times": ["melt and quench on a learned NEP in LAMMPS, and an anneal on PET-MAD-S 1.6, 6 runs (100 atoms): 1,190 to 1,792 s each on 4 vCPUs (AMD EPYC).", "r²SCAN+rVV10 relaxation in VASP, 6 runs (100 atoms): 423 to 3,025 s each on 16 vCPUs (AMD EPYC).", "r²SCAN response to a field in VASP, 4 runs (100 atoms): 1,415 to 4,266 s each on 16 vCPUs (AMD EPYC, Intel Xeon).", "r²SCAN+rVV10 force constants in VASP, 4 runs (100 atoms): 511 to 1,126 s each on 16 vCPUs (AMD EPYC).", "r²SCAN+rVV10 elastic constants in VASP, 6 runs (100 atoms): 957 to 2,057 s each on 16 vCPUs (AMD EPYC).", "HSE06 levels in VASP, 4 runs (100 atoms): 224 to 359 s each on 16 vCPUs (AMD EPYC).", "r²SCAN optical spectrum in VASP, 4 runs (100 atoms): 548 to 1,054 s each on 16 vCPUs (AMD EPYC, Intel Xeon)."]}